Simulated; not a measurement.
{"material": "amorphous Si₈₂La₁₂Al₆ oxynitride with 48% N", "family": "silicate glasses and oxynitrides", "design": {"base": "Si", "second": "Al", "second_percent": 6, "third": "La", "third_percent": 12, "fourth": null, "fourth_percent": 0, "nitrogen": 48}, "nominal_atomic_percent": {"Al": 2.36, "La": 4.72, "N": 29.1, "O": 31.53, "Si": 32.28}, "method": "One cell of this glass, which learned potentials quenched from the melt and DFT then relaxed. One cell's values scatter about the glass's. Springs kept the hot anions from pairing. So fast a quench leaves more disorder than a real glass has, and the composition may really crystallise or unmix. VASP then calculated the cells in r²SCAN+rVV10 at one k-point, without spin. A cell counts as relaxed if no force is over 0.15 eV/Å. A learned potential proposes how the ions follow a strain or a field, and directions in which it slides are pinned. That can leave one cell's modulus a fifth too high. The moduli are Voigt's averages, an upper bound. Neighbours are counted within 1.32 times the cation's usual distance to its three nearest anions, and their means are over the cations. The mean bond length averages each kind of bond's median. The formation energy is from the elements' crystals and molecules, whose runs had their own cutoff and k-meshes, with no correction. ε∞ and the Born charges are plain r²SCAN's. The spectrum is VASP's r²SCAN+U, with a U of 3 eV on La's 4f shell, in Dudarev's form. It is of independent electrons on a 2×2×2 mesh, with the empty bands raised by HSE06's shift from r²SCAN+U's levels. Tauc's line is fitted where α is 30,000 to 200,000 per cm, and no gap is given where it ends well below the cells' lowest transitions. The index is at 633 nm, from ε∞ in a finite field, with that spectrum's dispersion.", "check_against_measurements": {"summary": "Against measurements on dense films and bulk glasses of oxides and oxynitrides, this method's mean error, and its root-mean-square error in a change, were: density 1% low and 5% (45 cases); Young's modulus 18% low and 21% (29 cases); index 1% high and 3% (34 cases); dielectric constant κ 3% low and 37% (76 cases); Tauc gap 13% low and 23% (31 cases, and 1 with no value). Over amorphous materials of all sorts, they were 1% high and 2% for 50 bond lengths, and 1% high and 13% for 53 coordination numbers. No formation energy or thermal conductivity was compared. Those cases had no U on La, so the Tauc gap and the index with it haven't been compared with measurements.", "properties": {"density": {"bar": "met", "least_change_taken_as_resolved": "12%"}, "Young's modulus": {"bar": "missed, with an error in a change of 21% (23% among films), against a bar of 11% and 64% for predicting no change", "least_change_taken_as_resolved": "26%"}, "refractive index": {"bar": "missed, with an error in a change of 4.1% among films, against a bar of 3.5% and 19% for predicting no change", "least_change_taken_as_resolved": "7%"}, "dielectric constant κ": {"bar": "missed, with an error in a change of 37% (45% among films), against a bar of 15% and 90% for predicting no change", "least_change_taken_as_resolved": "45%"}, "Tauc gap": {"bar": "missed, with an error in a change of 23%, against a bar of 9% and 39% for predicting no change", "least_change_taken_as_resolved": "26%"}, "mean bond length": {"bar": "missed, with an error in a change of 2.7% among films, against a bar of 2% and 22% for predicting no change", "least_change_taken_as_resolved": "4%"}, "mean coordination number": {"bar": "missed, with an error in a change of 13% (15% among films), against a bar of 10% and 69% for predicting no change", "least_change_taken_as_resolved": "17%"}}}, "atoms_in_the_cell": {"Al": 2, "La": 5, "N": 29, "O": 31, "Si": 32}, "density_g_per_cm3": 3.393, "youngs_modulus_gpa": 129.26, "mean_coordination": 4.462, "mean_bond_length_angstrom": 1.894, "formation_energy_ev_per_atom": -2.08, "static_dielectric_constant": 9.422, "refractive_index": 1.858, "tauc_gap_ev": 4.563, "bulk_modulus_gpa": 91.582, "shear_modulus_gpa": 51.101, "electronic_dielectric_constant": 3.369, "hse06_gap_between_levels_at_gamma_ev": 4.498, "failures": [], "structure_from_the_learned_potential": {"cubic_cell_side_angstrom": 10.775, "positions_angstrom": {"Al": [[10.006, 8.942, 9.223], [6.181, 5.143, 9.799]], "La": [[6.337, 1.213, 10.056], [8.002, 1.083, 3.13], [2.883, 9.441, 1.754], [10.424, 5.862, 6.514], [6.679, 5.135, 6.235]], "N": [[1.639, 10.729, 8.482], [10.4, 10.508, 10.264], [8.972, 5.463, 4.598], [4.661, 10.145, 9.092], [2.167, 6.022, 6.222], [0.962, 4.184, 8.035], [6.116, 0.718, 4.687], [3.652, 1.919, 8.897], [5.297, 2.724, 6.51], [5.31, 4.392, 1.916], [3.322, 0.223, 4.052], [7.033, 0.085, 7.599], [7.537, 9.098, 5.365], [1.207, 10.447, 5.687], [2.572, 0.403, 10.76], [10.611, 3.446, 5.322], [9.594, 3.805, 10.287], [2.302, 2.206, 6.284], [8.538, 7.233, 6.976], [9.802, 3.161, 2.895], [7.43, 3.154, 4.656], [8.712, 1.642, 0.897], [1.186, 2.487, 10.28], [5.116, 9.688, 6.21], [5.016, 6.912, 5.584], [0.711, 5.673, 10.552], [9.715, 9.873, 7.48], [10.518, 1.507, 7.333], [3.693, 2.816, 1.003]], "O": [[7.751, 3.936, 1.637], [10.513, 7.998, 0.998], [0.7, 9.236, 3.191], [5.226, 9.079, 3.82], [6.76, 6.05, 0.364], [8.507, 0.772, 5.778], [6.968, 3.58, 9.571], [4.752, 2.755, 3.825], [8.781, 4.248, 7.62], [1.691, 4.025, 3.2], [10.478, 8.274, 5.472], [7.107, 6.223, 2.93], [8.632, 7.909, 9.543], [6.831, 5.973, 8.454], [4.515, 4.816, 10.05], [1.132, 1.577, 3.812], [2.919, 5.436, 1.288], [0.578, 7.87, 8.916], [2.35, 8.015, 0.184], [9.149, 7.897, 3.261], [8.431, 1.81, 8.698], [2.664, 6.302, 8.873], [3.698, 4.287, 7.624], [3.337, 6.048, 3.753], [2.455, 8.189, 4.782], [7.688, 10.281, 10.582], [5.962, 1.517, 1.801], [9.447, 5.781, 1.821], [1.006, 6.457, 2.507], [6.326, 8.322, 8.188], [9.311, 10.137, 1.942]], "Si": [[4.091, 4.494, 0.759], [3.789, 2.701, 7.271], [2.873, 2.134, 10.5], [2.142, 0.976, 4.97], [5.707, 9.757, 7.867], [10.103, 8.8, 2.349], [0.677, 2.824, 6.783], [0.028, 6.374, 1.179], [3.25, 0.188, 9.063], [5.871, 2.413, 4.993], [0.453, 4.048, 9.787], [0.526, 3.062, 3.75], [7.044, 10.691, 5.908], [4.98, 2.724, 2.217], [7.634, 7.405, 8.406], [8.835, 0.776, 7.449], [1.057, 8.998, 4.842], [9.005, 3.777, 4.423], [9.003, 8.667, 6.252], [8.704, 6.337, 3.205], [2.257, 5.459, 2.753], [0.967, 0.682, 9.956], [9.118, 3.227, 1.155], [5.803, 8.362, 5.258], [1.633, 7.059, 9.84], [3.303, 6.775, 5.225], [9.039, 0.101, 0.409], [2.431, 5.252, 7.667], [6.744, 5.21, 1.709], [0.514, 10.766, 7.199], [8.495, 3.446, 8.983], [4.734, 10.448, 4.659]]}}, "structure_relaxed_by_dft": {"cubic_cell_side_angstrom": 10.765, "positions_angstrom": {"Al": [[9.994, 8.928, 9.211], [6.164, 5.145, 9.791]], "La": [[6.323, 1.231, 10.004], [7.967, 1.111, 3.106], [2.976, 9.357, 1.813], [10.431, 5.854, 6.519], [6.67, 5.131, 6.234]], "N": [[1.635, 10.701, 8.48], [10.363, 10.493, 10.242], [8.955, 5.463, 4.605], [4.664, 10.132, 9.064], [2.177, 6.02, 6.211], [0.976, 4.178, 8.029], [6.11, 0.725, 4.684], [3.655, 1.908, 8.903], [5.307, 2.718, 6.521], [5.287, 4.393, 1.935], [3.318, 0.225, 4.03], [7.038, 0.085, 7.583], [7.536, 9.072, 5.348], [1.214, 10.432, 5.674], [2.572, 0.395, 10.749], [10.611, 3.444, 5.315], [9.582, 3.818, 10.274], [2.314, 2.199, 6.28], [8.549, 7.217, 6.985], [9.791, 3.178, 2.889], [7.423, 3.154, 4.654], [8.705, 1.655, 0.885], [1.175, 2.479, 10.267], [5.111, 9.672, 6.187], [5.035, 6.902, 5.566], [0.705, 5.673, 10.545], [9.709, 9.859, 7.458], [10.519, 1.498, 7.33], [3.666, 2.826, 1.014]], "O": [[7.726, 3.936, 1.633], [10.489, 7.992, 0.994], [0.695, 9.223, 3.193], [5.22, 9.074, 3.789], [6.71, 6.062, 0.375], [8.514, 0.772, 5.756], [6.965, 3.59, 9.56], [4.74, 2.755, 3.842], [8.787, 4.247, 7.602], [1.696, 4.017, 3.195], [10.487, 8.247, 5.472], [7.088, 6.234, 2.939], [8.618, 7.909, 9.554], [6.824, 5.966, 8.448], [4.503, 4.796, 10.044], [1.119, 1.569, 3.805], [2.906, 5.45, 1.281], [0.574, 7.854, 8.898], [2.343, 8.002, 0.198], [9.132, 7.901, 3.26], [8.425, 1.818, 8.675], [2.669, 6.297, 8.87], [3.705, 4.281, 7.618], [3.344, 6.047, 3.741], [2.467, 8.18, 4.755], [7.638, 10.28, 10.612], [5.931, 1.519, 1.787], [9.428, 5.775, 1.831], [0.992, 6.449, 2.522], [6.332, 8.309, 8.153], [9.31, 10.145, 1.948]], "Si": [[4.077, 4.495, 0.769], [3.796, 2.69, 7.281], [2.86, 2.122, 10.5], [2.141, 0.978, 4.959], [5.706, 9.746, 7.845], [10.092, 8.8, 2.345], [0.683, 2.817, 6.778], [0.017, 6.368, 1.18], [3.243, 0.165, 9.065], [5.875, 2.414, 4.997], [0.457, 4.044, 9.782], [0.52, 3.057, 3.743], [7.055, 10.678, 5.888], [4.946, 2.726, 2.226], [7.634, 7.395, 8.402], [8.833, 0.769, 7.435], [1.065, 8.984, 4.832], [8.996, 3.779, 4.429], [8.999, 8.644, 6.243], [8.686, 6.34, 3.217], [2.254, 5.457, 2.752], [0.957, 0.669, 9.952], [9.103, 3.24, 1.149], [5.812, 8.354, 5.23], [1.631, 7.053, 9.834], [3.319, 6.77, 5.219], [9.012, 0.107, 0.411], [2.438, 5.248, 7.658], [6.719, 5.213, 1.721], [0.527, 10.748, 7.193], [8.493, 3.452, 8.971], [4.729, 10.443, 4.649]]}}, "run_times": ["melt and quench on the learned potential PET-MAD-S 1.6 (with VASP's single points, to correct its pressure), 6 runs (99 to 102 atoms): 7,651 to 8,456 s each on 4 vCPUs (AMD EPYC).", "r²SCAN+rVV10 relaxation in VASP, 6 runs (99 to 102 atoms): 342 to 590 s each on 16 vCPUs (AMD EPYC, Intel Xeon).", "r²SCAN response to a field in VASP, 4 runs (99 to 102 atoms): 857 to 1,439 s each on 16 vCPUs (AMD EPYC, Intel Xeon).", "r²SCAN+rVV10 force constants in VASP, 4 runs (99 to 102 atoms): 414 to 796 s each on 16 vCPUs (AMD EPYC, Intel Xeon).", "r²SCAN+rVV10 elastic constants in VASP, 5 runs (99 atoms): 676 to 860 s each on 16 vCPUs (AMD EPYC, Intel Xeon).", "HSE06 levels in VASP, 4 runs (99 to 102 atoms): 95 to 200 s each on 16 vCPUs (AMD EPYC, Intel Xeon).", "r²SCAN+rVV10 elastic constants in VASP, with no result: 805 s on 16 vCPUs (Intel Xeon).", "r²SCAN+U levels in VASP, 4 runs (99 to 102 atoms): 112 to 191 s each on 4 vCPUs (AMD EPYC).", "r²SCAN+U optical spectrum in VASP, 4 runs (99 to 102 atoms): 423 to 582 s each on 16 vCPUs (AMD EPYC, Intel Xeon)."]}